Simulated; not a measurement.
{"material": "amorphous As₁₅Ge₁₂Se₆₃Te₁₀", "nominal_atomic_percent": {"As": 15.0, "Ge": 12.0, "Se": 63.0, "Te": 10.0}, "how_its_cells_were_made": "A learned potential (a NEP) cooled 6 melts of about 100 atoms (starting temperature 1200 K) at 0.7 K/ps, under 0.3 GPa, and another, PET-MAD, annealed them. VASP, in r²SCAN+rVV10 without spin, then relaxed each glass's atoms and volume at 0 K. The melts were cooled under a load, which was chosen to bring six trial glasses near their measured densities. So fast a quench leaves more disorder than a real glass has, and the composition may really crystallise or unmix.", "cells": 6, "density": {"method": "The volume that VASP's r²SCAN+rVV10 gave after the learned potential's quench.", "known_error": "It was about 4% under the measured density in 32 chalcogenide glasses and films.", "g_per_cm3": 4.39}, "thermal_conductivity": {"method": "Calculated by the harmonic theory of Allen and Feldman, in r²SCAN+rVV10 without spin, by our plane-wave PAW DFT code. That relaxed each cell's atoms again at its volume, to 0.003 eV/Å, and found its force constants by perturbation theory, at 300 eV and Γ. They were interpolated to 4×4×4 wavevectors, with the long-ranged forces of the Born charges. A mode's diffusivity sums its couplings to the others by the heat flux, and we gave that sum's delta function a Gaussian's standard deviation of 0.35 to 0.38 meV, which is four spacings of the lower half of the modes. The modes have Bose–Einstein statistics, and the structure is frozen at every temperature. Anharmonicity, the long free paths of sound waves, any electrons' heat and a film's interfaces are left out.", "known_error": "It usually reads low, and it failed its check on changes. For about 35 chalcogenide glasses and films at room temperature, it gave a median of about 0.75 of the measured value, and 0.6 to 1.15 for eight in ten. Most bulk selenides read about 0.7, as did Ge₂Sb₂Te₅, the best-measured film, while one laboratory's films and two Te-rich glasses mostly read high. It followed the changes among bulk Ge–Ga–Se glasses, but among like tellurides it did worse than assuming none. Other temperatures are unchecked, and many such glasses soften or crystallise below 600 K.", "numerical_tests": "In tests on about ten chalcogenide cells, another k-point moved the value at 300 K by up to 4%, and the recommended 500 eV by about 1% at most. Leaving out the Born charges' forces lowered it by 2 to 6%. VASP's force constants, with our own sum, gave 7% more in one cell. Twice the atoms moved GeSe₂'s by −1 ± 3%.", "cautions": ["Some of these results are doubtful; see the notes after them."], "at_300_k_w_per_m_k": 0.134, "its_standard_error_over_the_cells": 0.004, "by_cell_at_300_k_w_per_m_k": {"1": 0.137, "2": 0.143, "3": 0.148, "4": 0.124, "5": 0.131, "6": 0.123}, "thermal_diffusivity_at_300_k_mm2_per_s": 0.106, "by_temperature_w_per_m_k": {"100 K": 0.123, "150 K": 0.129, "200 K": 0.132, "250 K": 0.133, "300 K": 0.134, "400 K": 0.135, "500 K": 0.135, "600 K": 0.136}, "notes_on_the_results": {"cautions": ["In cell 5, some interpolated modes away from Γ are imaginary, and are left out."]}}, "minimum_thermal_conductivity": {"method": "Cahill and Pohl's formula, for comparison, with the speeds of sound from Voigt's averages of VASP's r²SCAN+rVV10 elastic constants. For those a learned potential proposed how the ions follow a strain.", "known_error": "It reads high. For about 35 chalcogenides, the value at 300 K was a median 1.3 times the measured one, and 1.1 to 2.1 for eight in ten. Such cells' Young's moduli average about 14% under the measured ones, so the speeds are probably a little low.", "longitudinal_and_transverse_speeds_km_per_s": [2.1, 1.14], "at_300_k_w_per_m_k": 0.24, "at_high_temperature_w_per_m_k": 0.25}, "thermodynamics": {"method": "Our harmonic sums over the same r²SCAN+rVV10 modes of our DFT code, at constant volume.", "known_error": "They weren't checked against measurements. They leave out anharmonicity, expansion, the glass transition and the configurational entropy.", "heat_capacity_j_per_g_k": {"100 K": 0.213, "150 K": 0.252, "200 K": 0.271, "250 K": 0.281, "300 K": 0.287, "400 K": 0.294, "500 K": 0.297, "600 K": 0.299}, "vibrational_entropy_at_300_k_j_per_k_and_mole_of_atoms": 42.6, "zero_point_energy_mev_per_atom": 25.9}, "vibrations": {"method": "Our sums over the same harmonic r²SCAN+rVV10 modes and Allen–Feldman diffusivities of our DFT code, with the cells pooled. A participation ratio is 1 where all atoms share a mode's energy equally.", "known_error": "They weren't checked against measurements. In four cells of various glasses, VASP's wavenumbers agreed within about 5 cm⁻¹ (root mean square). So small a cell describes the lowest band poorly, and overstates a localised mode's participation ratio.", "columns": ["per cent of the modes", "their mean diffusivity in mm²/s", "per cent of the conductivity at 300 K", "their mean participation ratio at Γ", "per cent of the infrared intensity at Γ, by the Born charges of every cell"], "by_wavenumber_per_cm": {"0 to 20": [3.6, 0.407, 14.4, 0.41, 0.1], "20 to 40": [9.8, 0.257, 24.8, 0.47, 0.7], "40 to 60": [11.1, 0.183, 20.1, 0.45, 1.4], "60 to 80": [10.9, 0.144, 15.4, 0.43, 2.4], "80 to 100": [10.0, 0.107, 10.5, 0.4, 3.6], "100 to 120": [8.5, 0.072, 5.9, 0.35, 3.5], "120 to 140": [4.9, 0.037, 1.7, 0.21, 1.8], "140 to 160": [1.7, 0.009, 0.2, 0.1, 1.6], "160 to 180": [1.2, 0.01, 0.1, 0.05, 2.9], "180 to 200": [4.7, 0.015, 0.7, 0.09, 9.2], "200 to 220": [6.5, 0.021, 1.3, 0.11, 16.4], "220 to 240": [7.3, 0.027, 1.7, 0.13, 17.0], "240 to 260": [6.5, 0.023, 1.3, 0.14, 11.8], "260 to 280": [6.4, 0.023, 1.3, 0.13, 13.7], "280 to 300": [4.5, 0.016, 0.6, 0.08, 8.9], "300 to 320": [2.4, 0.01, 0.2, 0.07, 4.9], "320 to 340": [0.1, 0.0, 0.0, 0.03, 0.1]}}, "dielectric_response": {"method": "Perturbation theory in r²SCAN+rVV10 by our DFT code, on one shifted k-point, with the ions' part from the harmonic modes at Γ. One soft mode can dominate that part in a cell, so these are medians over every cell.", "known_error": "These weren't checked against measurements, and defect levels in a quenched cell's gap can inflate them. In 99 chalcogenide cells the electronic constant was a median 6% above that of a method in VASP, and the static one 9%. In cell 3, the program warned that the k-points may be too few for this response.", "electronic_dielectric_constant": 7.65, "static_dielectric_constant": 10.3, "mean_born_charges_e": {"As": 1.74, "Ge": 2.49, "Se": -0.97, "Te": 0.68}}, "run_times": ["r²SCAN+rVV10 relaxation, perturbation theory with a field and Allen–Feldman sums in our DFT code, 6 runs (98 to 102 atoms): 1,095 to 2,790 s each on 16 vCPUs (AMD EPYC)."]}